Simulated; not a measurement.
{"formula": "Sc6TaO12", "space_group": "R-3", "property": "a calculation that gave no result", "of": {"calculation": "the phonons' Boltzmann equation", "settings": {"functional": "r2SCAN", "temperature": 300, "grain": 100}}, "method": {"name": "the phonons' Boltzmann equation, for the crystal as relaxed in r²SCAN", "program": "dft"}, "notes": ["The remaining notes are on the crystal's structure and ground state.", "Without a U, r²SCAN can turn an insulating oxide or halide with moments into a metal.", "r²SCAN can give a metal moments that are too large, or that the real one lacks, and can choose the wrong order."], "caution": "The crystal's structure or ground state is in some doubt; see the notes after the results.", "structure": {"cell": {"a": 9.285, "c": 8.728}, "sites": [["Sc", "18f", 0.035, 0.2513, 0.642], ["Ta", "3a", 0, 0, 0], ["O", "18f", 0.0257, 0.1928, 0.8801], ["O", "18f", 0.0258, 0.2146, 0.394]], "relaxed_in": "r²SCAN", "starting_structure": "a calculated one from the Alexandria database"}, "ground_state": {"method": "r²SCAN", "program": "dft", "energy_above_hull_meV_per_atom": 67, "magnetic_order": "ferromagnetic", "kind_of_order_is_decided_in_this_method": false}, "notes_on_the_results": {"notes": ["The conductivity isn't settled, since in 2 of the first 2 pairs of displaced supercells the electrons settled with other magnetic moments than the crystal's at rest. The supercells have other k-points and another smearing than the ground state, which can change a metal's moments too.", "The remaining notes are on the crystal's structure and ground state.", "The magnetic order is undecided, since no order with opposed spins was tried.", "The ground state's Fermi level lies about 0.2 eV below a gap of about 4.5 eV, with 1 hole between them for every 19 atoms."]}, "run_times": {"this_calculation": ["Drawing of randomly displaced supercells: 2 s on 4 vCPUs (AMD EPYC).", "r²SCAN single point, 4 runs (spin-polarised): from 48 s (57 atoms, 3×3×3 k-mesh) to 2.1 min (95 atoms, 16 k-points) on 16 vCPUs (AMD EPYC), summing to 5.3 min.", "Together these used 85 vCPU-minutes."]}}